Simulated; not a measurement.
{"film": "amorphous In–Ga–Zn oxide (In:Ga:Zn = 1:4:1)", "defect": "one H in an oxygen vacancy", "method": "Plane-wave PAW DFT in VASP 6.6.1, with the potentials In_d, Ga_d_GW, Zn, O and H, at 450 eV, in a periodic amorphous cell of about 72 metal atoms, made self-consistent at the one k-point (¼, ¼, ¼). Each run begins with a rough one in PBEsol, which in a charged cell gives a BRMIX warning, as it starts from neutral atoms. Every run is a single point at a structure that r²SCAN relaxed in our DFT code, in a cell that a learned potential had quenched. A defect's structure is a minimum from a search about one site. It needn't be the lowest there, nor its charge the stable one. The cell has one defect for about 100 O, and a uniform background cancels any charge. Its O are matched to the perfect film's by the least movement, which also names any vacant site, and a distance from the defect is from the nearest of that site and its H. r²SCAN and LAK are meta-GGAs, and HSE06 is a screened hybrid. A quadrupole coupling, as NMR sees it, is C_Q = eQV_zz/h, where V_zz is the largest principal value in size of the electric field gradient at the nucleus, with the atoms at rest and no spin. η is that tensor's asymmetry, from 0 to 1, and near 1 the sign of C_Q means little. Q is 2.85783 for ²H, −25.58 for ¹⁷O, 772 for ¹¹⁵In, 107 for ⁷¹Ga and 122 for ⁶⁷Zn, in mb (Pyykkö, Mol. Phys. 116, 1328, 2018), the last good to 8%. The cores are frozen, so their polarisation is left out. The atoms described are any H, any hydroxyl's O, the nearest metal to any H on metal and, where electrons are trapped, the nearby metal or pair of metals whose spheres gain most s electrons in r²SCAN. Beside an H, those must also match the metals that hold the electrons in our DFT code. If that leaves no O or no metal, the most changed one is added, which is that within 4 Å whose 1s level the defect moves most, up or down. In, Ga and Zn count as bonded to O within 2.65, 2.35 and 2.5 Å, and to H within 2.45, 2.2 and 2.25, and H to O within 1.3.", "film's_making": "The film is modelled by 8 cubic, periodic and stoichiometric cells of 174 atoms, with no surface and no hydrogen of their own. A learned potential cooled each from a melt, at 10 K/ps from 1,900 to 700 K, at no pressure. r²SCAN relaxed the cells to zero pressure, though a cube keeps a shear stress of about 1 GPa, and aged them: it put a vacancy (neutral, and +2) or a proton at each O, or a hydride beside each metal atom, relaxed, undid that and relaxed again, and kept any form that was over 0.04 eV lower with no O–O or metal–metal bond. A wider search can still find lower ones. A sputtered or ALD film isn't made so, and its structure may differ.", "known_errors": "Against PySCF's r²SCAN with all electrons in 11 small molecules, the gradients at In, Ga and Zn were on average 10 to 12% too small with the usual potentials, and 2 to 4% with semicore ones, which free the next s and p shells. With either they were about 4% too small at O, and 3% too large at H. In four cells of amorphous InGaZnO₄, semicore potentials raised In's by 10%, Ga's by 9% and Zn's by 4%. No value here is corrected for that. In five defects' cells with the usual potentials, a cutoff of 600 eV or four k-points moved an element's in r²SCAN by under 1% on average. No larger cell was tried, and no second code has repeated a film.", "lab_check": "Against seven measured couplings of Zn, Ga and O in crystalline oxides and hydroxides, r²SCAN's median miss was 20%, which misses our bar of 15%, LAK's 20% and HSE06's 18%. r²SCAN's were 20 to 26% too small at three Ga, 43% at the one Zn, and up to 17% too large at three O. With semicore potentials, which we tried afterwards, its median miss was 18%. We found none at In or H, or in a film.", "series": "Quadrupole couplings: single H atoms in oxygen vacancies in amorphous In–Ga–Zn oxide (In:Ga:Zn = 1:4:1)", "cell": {"name": "cell 8, site 73", "atoms_with_no_defect": "In12 Ga48 Zn12 O102", "side_Å": 12.8, "film's_density_g/cm³": 5.53}, "charge": "+1", "hydrogen_is": "H on metal", "metals_about_the_vacant_site_in_the_perfect_film": "InGa2", "atoms_within_4_Å_of_the_defect_or_described_below,_by_their_numbers_in_this_cell,_xyz_in_Å": "the vacant site: 0.44 0.62 -0.68; H 173: 0.00 0.00 0.00; Ga 43: -1.56 0.28 0.11; O 79: 0.94 2.08 -1.29; Ga 32: 1.78 1.82 0.29; In 8: 1.70 0.24 -2.26; O 114: 2.92 0.50 -0.36; O 100: -1.85 -1.60 -0.63; O 115: 1.25 1.35 1.94; O 128: -1.53 1.92 1.15; O 163: -0.15 -0.27 -3.18; O 138: -2.22 1.13 -1.45; O 151: 0.43 -2.63 1.04; O 78: -1.20 -0.56 2.61; Ga 50: -0.56 -2.94 -0.44; Ga 35: -1.39 1.06 -3.12; Zn 65: 2.23 -2.27 1.16; In 3: -0.67 1.49 3.00; O 80: 2.56 -1.68 -2.21; O 106: -3.38 -0.15 0.97; In 4: 0.24 3.95 -1.95; O 167: -0.62 2.66 -3.47; O 156: 0.20 -3.09 -2.11; O 131: 2.93 3.29 0.46; O 139: 2.83 1.27 -3.64; In 11: 0.08 -1.97 3.35; Ga 18: -2.94 -1.14 2.44; Zn 70: -0.94 -2.03 -3.32", "nuclei": [{"nucleus": "²H of atom 173", "is": "an H on metal", "neighbours_(and_how_many_O_each_metal_has)": "Ga at 1.59 Å (4 O); nearest O at 2.52 and 2.62 Å", "C_Q_MHz": {"r²SCAN": 0.071, "LAK": 0.074, "HSE06": 0.072}, "η": {"r²SCAN": 0.08, "LAK": 0.09, "HSE06": 0.08}}, {"nucleus": "¹⁷O of atom 131", "is": "the most changed O within 4 Å", "neighbours_(and_how_many_O_each_metal_has)": "Ga at 1.87 Å (4 O), Ga at 1.87 Å (4 O), Ga at 1.88 Å (5 O)", "from_the_defect_Å": 3.82, "in_the_perfect_film": "Ga at 1.81 Å (5 O), Ga at 1.89 Å (5 O), Ga at 1.95 Å (5 O)", "moved_from_there_Å": 0.48, "in_the_perfect_film_in_r²SCAN": {"C_Q_MHz": 4.89, "η": 0.79}, "C_Q_MHz": {"r²SCAN": 6.15, "LAK": 5.8, "HSE06": 6.33}, "η": {"r²SCAN": 0.23, "LAK": 0.25, "HSE06": 0.22}}, {"nucleus": "⁷¹Ga of atom 43", "is": "the nearest metal to an H on metal", "neighbours": "O at 1.89, 1.94, 2.04 and 2.06 Å; H at 1.59 Å; nearest metal Ga at 3.06 Å", "from_the_defect_Å": 1.59, "in_the_perfect_film": "O at 1.81, 1.86, 1.87 and 1.88 Å; nearest metal Ga at 3.01 Å", "moved_from_there_Å": 0.4, "in_the_perfect_film_in_r²SCAN": {"C_Q_MHz": 16.5, "η": 0.41}, "C_Q_MHz": {"r²SCAN": -23.3, "LAK": -23.4, "HSE06": -23.8}, "η": {"r²SCAN": 0.89, "LAK": 0.89, "HSE06": 0.88}}], "other_atoms_within_4_Å": {"columns": "the atom (and its neighbours), its distance from the defect in Å, C_Q in MHz in the perfect film in r²SCAN, the same here in r²SCAN, LAK and HSE06, and η here in r²SCAN", "rows": ["O 79 (In2Ga, was InGa2) 1.65 3.62 5.34 4.99 5.60 0.10", "Ga 32 (4 O, was 5 O) 2.04 19.7 -24.0 -24.1 -25.1 0.10", "In 8 (5 O, was 4 O) 2.05 -208 101 100 105 0.67", "O 114 (InGa2, was Ga2Zn) 2.50 3.81 -4.26 -4.04 -4.40 0.86", "O 100 (Ga3) 2.52 5.99 5.41 5.10 5.57 0.70", "O 115 (InGa2) 2.67 3.75 4.90 4.52 5.13 0.53", "O 128 (InGa2) 2.71 5.29 5.19 4.77 5.44 0.53", "O 163 (InGaZn) 2.72 5.41 5.82 5.42 6.00 0.34", "O 138 (Ga3) 2.82 4.82 4.56 4.32 4.72 0.40", "O 151 (InGaZn) 2.86 5.19 5.06 4.69 5.21 0.72", "O 78 (In2Ga) 2.92 4.84 4.63 4.33 4.84 0.24", "Ga 50 (4 O) 3.03 -18.8 -13.7 -13.8 -14.7 0.99", "Ga 35 (4 O) 3.08 20.3 21.6 21.6 22.3 0.22", "Zn 65 (3 O, was 4 O) 3.38 -23.9 45.8 46.5 47.0 0.78", "In 3 (6 O) 3.41 -121 -113 -113 -119 0.83", "O 80 (InGa2) 3.48 5.57 5.28 4.87 5.52 0.66", "O 106 (InGa2) 3.52 5.01 4.99 4.66 5.21 0.41", "In 4 (6 O) 3.57 161 134 133 140 0.44", "O 167 (InGa2) 3.61 5.20 4.59 4.25 4.79 0.67", "O 156 (Ga2Zn) 3.75 5.62 5.97 5.68 6.11 0.77", "O 139 (InGaZn) 3.86 5.25 5.04 4.79 5.21 0.66", "In 11 (5 O) 3.89 -197 -191 -189 -202 0.62", "Ga 18 (4 O) 3.98 11.3 -9.5 -9.5 -10.0 0.06", "Zn 70 (4 O) 3.99 14.6 18.2 18.4 18.3 0.39"]}, "run_times": ["r²SCAN ground state, with core levels and field gradients, in VASP, 2 runs (174 atoms): 799 to 873 s each on 16 vCPUs (AMD EPYC).", "LAK ground state, with core levels and field gradients, in VASP (174 atoms): 989 s on 16 vCPUs (AMD EPYC).", "HSE06 ground state, with core levels and field gradients, in VASP (174 atoms): 3,074 s on 16 vCPUs (Intel Xeon)."]}